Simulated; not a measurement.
{"series": "Ions by the loss of Cl from CHClBrₙ, in the gas", "what_changes": "the number of Br ligands, n", "about": "These values are gathered from the members' own records, and the series may have further members that aren't given here. A pair of members is compared in the methods that have both. The methods disagree on it if two put it in opposite orders, each by more than any stated margin, and it's otherwise too close to tell if one is within that margin. Signs are counted likewise. A percentage is null where the mean size is within the margin. Agreement between methods doesn't show that they're right.", "quantities": [{"quantity": "the threshold at 0 K of dissociative attachment, with the electron on what is lost, in eV", "methods_and_checks": ["A threshold is the least energy that an electron has to bring for the parts at rest, with no barrier or resonance calculated, and a negative one means that the step gives out energy. Single points in PySCF, in a triple-zeta basis with diffuse functions (quadruple zeta for CCSD(T)), on ωB97X-D3(BJ) structures, with a shared spin–orbit shift and, unless the value is vertical, zero-point energy. A member may never have been made. Each ion has the lowest form that any start reached. Other isomers weren't searched for, and may lie lower. Thresholds of attachment aren't checked against measurements."], "members": [{"member": "e⁻ + CHCl → CH + Cl⁻", "note": "The methods disagree on the spin of CHCl: the triplet is lower in PBE0-D3(BJ), by up to 0.04 eV. The relaxed CHCl is taken as the singlet in every method. In the reference determinant of CCSD(T), CHCl is a mixture of spins (⟨S²⟩ is 0.42, against 0.00 for a pure singlet), which makes CCSD(T) less sure.", "ωB97M-V": 0.51, "PBE0-D3(BJ)": 0.6, "r²SCAN-D4": 0.75, "B2GP-PLYP-D3(BJ)": 0.41, "CCSD(T)": 0.42}, {"member": "e⁻ + CHClBr → CHBr + Cl⁻", "note": "The methods disagree on the spin of CHBr: the triplet is lower in PBE0-D3(BJ), by up to 0.05 eV. The relaxed CHBr is taken as the singlet in every method. In the reference determinant of CCSD(T), CHBr is a mixture of spins (⟨S²⟩ is 0.43, against 0.00 for a pure singlet), which makes CCSD(T) less sure.", "ωB97M-V": 0.07, "PBE0-D3(BJ)": 0.42, "r²SCAN-D4": 0.23, "B2GP-PLYP-D3(BJ)": 0.17, "CCSD(T)": 0.06}, {"member": "e⁻ + CHClBr2 → CHBr2 + Cl⁻", "ωB97M-V": -0.37, "PBE0-D3(BJ)": -0.41, "r²SCAN-D4": -0.55, "B2GP-PLYP-D3(BJ)": -0.4, "CCSD(T)": -0.37}], "agreement": {"margin": 0.05, "all methods": {"on_each_member's_sign": {"agree": 3, "disagree": 0}, "on_each_pair's_order": {"agree": 3, "disagree": 0}}, "PBE0-D3(BJ) against ωB97M-V": {"on_each_member's_sign": {"agree": 3, "disagree": 0}, "on_each_pair's_order": {"agree": 3, "disagree": 0}, "mean_difference": 0.133, "mean_absolute_difference_as_percent_of_the_mean_size": 50.5, "mean_absolute_difference_in_changes_between_members_as_percent_of_their_mean_size": 44.3}, "r²SCAN-D4 against ωB97M-V": {"on_each_member's_sign": {"agree": 3, "disagree": 0}, "on_each_pair's_order": {"agree": 3, "disagree": 0}, "mean_difference": 0.0733, "mean_absolute_difference_as_percent_of_the_mean_size": 61.1, "mean_absolute_difference_in_changes_between_members_as_percent_of_their_mean_size": 47.7}, "B2GP-PLYP-D3(BJ) against ωB97M-V": {"on_each_member's_sign": {"agree": 3, "disagree": 0}, "on_each_pair's_order": {"agree": 3, "disagree": 0}, "mean_difference": -0.01, "mean_absolute_difference_as_percent_of_the_mean_size": 24.2, "mean_absolute_difference_in_changes_between_members_as_percent_of_their_mean_size": 22.7}, "CCSD(T) against ωB97M-V": {"on_each_member's_sign": {"agree": 3, "disagree": 0}, "on_each_pair's_order": {"agree": 3, "disagree": 0}, "mean_difference": -0.0333, "mean_absolute_difference_as_percent_of_the_mean_size": 10.5, "mean_absolute_difference_in_changes_between_members_as_percent_of_their_mean_size": 10.2}}}, {"quantity": "the threshold at 0 K of dissociative ionisation, in eV", "methods_and_checks": ["A threshold is the least energy that an electron has to bring for the parts at rest, with no barrier or resonance calculated, and a negative one means that the step gives out energy. Single points in PySCF, in a triple-zeta basis with diffuse functions (quadruple zeta for CCSD(T)), on ωB97X-D3(BJ) structures, with a shared spin–orbit shift and, unless the value is vertical, zero-point energy. A member may never have been made. Each ion has the lowest form that any start reached. Other isomers weren't searched for, and may lie lower. The check that follows covers only the members that are marked as within it. On 16 measured thresholds of dissociative ionisation (of halomethanes, three hydrides and three carbonyls), ωB97M-V is off by a mean of 0.25 eV (2.1%), which passes the limit of 3% that was set beforehand, as do its trends."], "members": [{"member": "e⁻ + CHCl → CH⁺ + Cl + 2 e⁻", "note": "It's within the check. The methods disagree on the spin of CHCl: the triplet is lower in PBE0-D3(BJ), by up to 0.04 eV. The relaxed CHCl is taken as the singlet in every method. In the reference determinant of CCSD(T), CHCl is a mixture of spins (⟨S²⟩ is 0.42, against 0.00 for a pure singlet), which makes CCSD(T) less sure.", "ωB97M-V": 14.77, "PBE0-D3(BJ)": 15.11, "r²SCAN-D4": 15.27, "B2GP-PLYP-D3(BJ)": 14.7, "CCSD(T)": 14.53}, {"member": "e⁻ + CHClBr → CHBr⁺ + Cl + 2 e⁻", "ωB97M-V": 12.64, "PBE0-D3(BJ)": 12.77, "r²SCAN-D4": 12.73, "B2GP-PLYP-D3(BJ)": 12.52, "CCSD(T)": 12.53}, {"member": "e⁻ + CHClBr2 → CHBr2⁺ + Cl + 2 e⁻", "note": "It's within the check.", "ωB97M-V": 11.26, "PBE0-D3(BJ)": 11.23, "r²SCAN-D4": 11.14, "B2GP-PLYP-D3(BJ)": 11.13, "CCSD(T)": 11.23}], "agreement": {"margin": 0.05, "all methods": {"on_each_member's_sign": {"agree": 3, "disagree": 0}, "on_each_pair's_order": {"agree": 3, "disagree": 0}}, "PBE0-D3(BJ) against ωB97M-V": {"on_each_member's_sign": {"agree": 3, "disagree": 0}, "on_each_pair's_order": {"agree": 3, "disagree": 0}, "mean_difference": 0.147, "mean_absolute_difference_as_percent_of_the_mean_size": 1.3, "mean_absolute_difference_in_changes_between_members_as_percent_of_their_mean_size": 10.5}, "r²SCAN-D4 against ωB97M-V": {"on_each_member's_sign": {"agree": 3, "disagree": 0}, "on_each_pair's_order": {"agree": 3, "disagree": 0}, "mean_difference": 0.157, "mean_absolute_difference_as_percent_of_the_mean_size": 1.8, "mean_absolute_difference_in_changes_between_members_as_percent_of_their_mean_size": 17.7}, "B2GP-PLYP-D3(BJ) against ωB97M-V": {"on_each_member's_sign": {"agree": 3, "disagree": 0}, "on_each_pair's_order": {"agree": 3, "disagree": 0}, "mean_difference": -0.107, "mean_absolute_difference_as_percent_of_the_mean_size": 0.8, "mean_absolute_difference_in_changes_between_members_as_percent_of_their_mean_size": 1.7}, "CCSD(T) against ωB97M-V": {"on_each_member's_sign": {"agree": 3, "disagree": 0}, "on_each_pair's_order": {"agree": 3, "disagree": 0}, "mean_difference": -0.127, "mean_absolute_difference_as_percent_of_the_mean_size": 1.0, "mean_absolute_difference_in_changes_between_members_as_percent_of_their_mean_size": 6.0}}}, {"quantity": "the threshold at 0 K of dissociative attachment, with the electron on what remains, in eV", "methods_and_checks": ["A threshold is the least energy that an electron has to bring for the parts at rest, with no barrier or resonance calculated, and a negative one means that the step gives out energy. Single points in PySCF, in a triple-zeta basis with diffuse functions (quadruple zeta for CCSD(T)), on ωB97X-D3(BJ) structures, with a shared spin–orbit shift and, unless the value is vertical, zero-point energy. A member may never have been made. Each ion has the lowest form that any start reached. Other isomers weren't searched for, and may lie lower. Thresholds of attachment aren't checked against measurements."], "members": [{"member": "e⁻ + CHCl → CH⁻ + Cl", "note": "The methods disagree on the spin of CHCl: the triplet is lower in PBE0-D3(BJ), by up to 0.04 eV. The relaxed CHCl is taken as the singlet in every method. In the reference determinant of CCSD(T), CHCl is a mixture of spins (⟨S²⟩ is 0.42, against 0.00 for a pure singlet), which makes CCSD(T) less sure.", "ωB97M-V": 2.86, "PBE0-D3(BJ)": 2.73, "r²SCAN-D4": 2.79, "B2GP-PLYP-D3(BJ)": 2.73, "CCSD(T)": 2.75}, {"member": "e⁻ + CHClBr → CHBr⁻ + Cl", "ωB97M-V": 2.23, "PBE0-D3(BJ)": 2.35, "r²SCAN-D4": 2.27, "B2GP-PLYP-D3(BJ)": 2.2, "CCSD(T)": 2.11}, {"member": "e⁻ + CHClBr2 → CHBr2⁻ + Cl", "ωB97M-V": 1.52, "PBE0-D3(BJ)": 1.58, "r²SCAN-D4": 1.47, "B2GP-PLYP-D3(BJ)": 1.49, "CCSD(T)": 1.42}], "agreement": {"margin": 0.05, "all methods": {"on_each_member's_sign": {"agree": 3, "disagree": 0}, "on_each_pair's_order": {"agree": 3, "disagree": 0}}, "PBE0-D3(BJ) against ωB97M-V": {"on_each_member's_sign": {"agree": 3, "disagree": 0}, "on_each_pair's_order": {"agree": 3, "disagree": 0}, "mean_difference": 0.0167, "mean_absolute_difference_as_percent_of_the_mean_size": 4.7, "mean_absolute_difference_in_changes_between_members_as_percent_of_their_mean_size": 18.7}, "r²SCAN-D4 against ωB97M-V": {"on_each_member's_sign": {"agree": 3, "disagree": 0}, "on_each_pair's_order": {"agree": 3, "disagree": 0}, "mean_difference": -0.0267, "mean_absolute_difference_as_percent_of_the_mean_size": 2.4, "mean_absolute_difference_in_changes_between_members_as_percent_of_their_mean_size": 8.2}, "B2GP-PLYP-D3(BJ) against ωB97M-V": {"on_each_member's_sign": {"agree": 3, "disagree": 0}, "on_each_pair's_order": {"agree": 3, "disagree": 0}, "mean_difference": -0.0633, "mean_absolute_difference_as_percent_of_the_mean_size": 2.9, "mean_absolute_difference_in_changes_between_members_as_percent_of_their_mean_size": 7.5}, "CCSD(T) against ωB97M-V": {"on_each_member's_sign": {"agree": 3, "disagree": 0}, "on_each_pair's_order": {"agree": 3, "disagree": 0}, "mean_difference": -0.11, "mean_absolute_difference_as_percent_of_the_mean_size": 5.0, "mean_absolute_difference_in_changes_between_members_as_percent_of_their_mean_size": 1.5}}}]}